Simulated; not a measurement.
{"formula": "SrCuCrS3", "space_group": "P2_1/m", "property": "dielectric response", "method": {"name": "r²SCAN finite displacements for the vibrations and the Born charges, by forces and Berry phases, and HSE06 perturbation theory for the electronic permittivity, at 0 K, in its magnetic order", "program": "dft", "known_error": "In our tests of this method on magnetic insulators in which HSE06 gave a value, most of them with a U, the electronic permittivity was typically 5% from the measured one (12 crystals, whose mean errors reached 10%), and the static one typically 7% (15, many measured at room temperature, whose mean errors reached 21%)."}, "notes": ["Perturbation theory here doesn't take r²SCAN with spin, so the electronic permittivity is HSE06's, on the same structure.", "The indices and the reflectance, at normal incidence, hold well below the gap and above the vibrations, and the polarisability is by Clausius and Mossotti's relation. A single permittivity is a mean over directions, and the single index and the reflectance follow from the mean electronic permittivity. The principal indices are listed lowest first, and the birefringence is their spread.", "Tensors have x along a and y in the plane of a and b, and a Born tensor is that of the atom at its site's listed position, with a row for each direction of the field. An element's sites are numbered in the structure's order.", "The listed frequencies are harmonic, at Γ and transverse, with each degenerate set given once. Stability away from Γ wasn't calculated.", "The remaining notes are on the crystal's structure and ground state.", "r²SCAN can choose the wrong magnetic order, or give one to a crystal that really has none."], "caution": "Some of these results are doubtful; see the notes after them.", "values": {"static_permittivity": 13.3, "electronic_permittivity": 6.92, "ionic_permittivity": 6.34, "refractive_index": 2.63, "principal_refractive_indices": [2.38, 2.738, 2.754], "birefringence": 0.374, "reflectance_below_the_gap": 0.202, "electronic_polarisability_Å3_per_formula_unit": 18.2, "static_permittivity_tensor": [[12.2, 0, 1.4], [0, 13.8, 0], [1.4, 0, 13.7]], "electronic_permittivity_tensor": [[6.14, 0, 0.83], [0, 7.5, 0], [0.83, 0, 7.11]], "born_charges_e": [{"site": "Sr", "mean": 2.9, "tensor": [[3.27, 0, -0.59], [0, 2.46, 0], [-0.63, 0, 2.98]]}, {"site": "Cu", "mean": 0.49, "tensor": [[0.45, 0, 0.15], [0, 0.67, 0], [0.26, 0, 0.36]]}, {"site": "Cr", "mean": 2.6, "tensor": [[1.44, 0, 0.98], [0, 3.59, 0], [0.7, 0, 2.76]]}, {"site": "S1", "mean": -2.08, "tensor": [[-2.11, 0, -0.09], [0, -2.69, 0], [-0.22, 0, -1.44]]}, {"site": "S2", "mean": -1.92, "tensor": [[-1.77, 0, -0.06], [0, -2.35, 0], [-0.07, 0, -1.64]]}, {"site": "S3", "mean": -1.99, "tensor": [[-1.29, 0, -0.39], [0, -1.67, 0], [-0.04, 0, -3.01]]}], "infrared_active_frequencies_cm-1": [64, 86, 122, 127, 132, 154, 210, 218, 225, 247, 274, 276, 297, 317, 320], "permittivity_that_each_adds": [0.46, 0.0, 0.18, 0.29, 0.34, 1.54, 0.19, 0.98, 0.0, 0.8, 0.27, 0.85, 0.19, 0.13, 0.13], "other_optical_frequencies_cm-1": [77, 93, 102, 122, 123, 142, 150, 167, 212, 232, 246, 261, 262, 274, 283, 294, 308, 318], "highest_polar_longitudinal_frequency_cm-1": 346}, "structure": {"cell": {"a": 7.565, "b": 3.744, "c": 8.47, "beta": 106.69}, "sites": [["Sr", "2e", 0.2105, 0.25, 0.2556], ["Cu", "2e", 0.0836, 0.25, 0.5918], ["Cr", "2e", 0.6707, 0.25, 0.1521], ["S", "2e", 0.1198, 0.25, 0.8688], ["S", "2e", 0.5433, 0.25, 0.8571], ["S", "2e", 0.7544, 0.25, 0.4562]], "relaxed_in": "r²SCAN", "starting_structure": "a calculated one from the Open Quantum Materials Database"}, "ground_state": {"method": "r²SCAN", "program": "dft", "energy_above_hull_meV_per_atom": 31, "magnetic_order": "antiferromagnetic"}, "notes_on_the_results": {"notes": ["Of the 6.34 that the ions add to the mean permittivity, 1.54 comes from the vibration at 154 cm⁻¹ (kinetic energy 59% Sr, 25% S and 15% Cr), 0.98 from that at 218 cm⁻¹ (82% S and 16% Cr) and 0.85 from that at 276 cm⁻¹ (69% S and 30% Cr). The lowest vibration that adds 0.1 or more is at 64 cm⁻¹ (41% Cu, 34% Sr and 20% S), and adds 0.46. The polar vibrations' mean frequency, weighted by what each adds and taken over inverse squares, is 150 cm⁻¹.", "The lowest optical vibration's kinetic energy is 41% Cu, 34% Sr and 20% S, and the highest one's 70% S and 29% Cr.", "Where the gap without exact exchange is narrow or closed, as it is here, HSE06's electronic permittivity can be far off.", "The structure's symmetry forbids piezoelectricity.", "For comparison, the crystal was relaxed again and calculated wholly in PBEsol, with a U of 2.8 eV on Cr. Its volume there is 2.8% smaller. Its gap on the k-mesh is then 0.41 eV. That gives a mean electronic permittivity of 9.65 and a static one of 15.6, with the lowest vibration at 62 cm⁻¹. That relaxation, and any run in PBEsol with phonons or Berry phases, count in this record's times, but not in its values.", "The remaining notes are on the crystal's structure and ground state.", "Without a U, the gap in r²SCAN of a compound with moments on an open d shell can be several times too narrow."]}, "run_times": {"this_property": ["r²SCAN finite-difference Γ-point phonons with their ground state (24 atoms, 84 k-points, spin-polarised): 8.0 min on 16 vCPUs (AMD EPYC).", "r²SCAN single point with Berry-phase polarisation, 25 runs (24 atoms, 150 k-points, spin-polarised): 31 s to 4.0 min each on 16 vCPUs, summing to 29 min.", "HSE06 single point (24 atoms, 18 k-points, spin-polarised): 33 s on 16 vCPUs (AMD EPYC).", "HSE06 DFPT permittivity and Born charges with their ground state (24 atoms, 18 k-points, further k-points of its own for the field's response, spin-polarised): 23 min on 32 vCPUs (AMD EPYC).", "PBEsol+U single point, 12 runs (24 atoms, spin-polarised): from 19 s (15 k-points, light settings) to 45 s (18 k-points) on 4 vCPUs (Intel Xeon), summing to 6.2 min.", "PBEsol+U single point, 2 runs (24 atoms, spin-polarised): 32 s (84 k-points) and 46 s (96 k-points) on 16 vCPUs (Intel Xeon).", "PBEsol+U search for the lowest filling of the orbitals, 2 runs (24 atoms, spin-polarised, light settings): 20 s (8 k-points) and 28 s (6 k-points) on 4 vCPUs (Intel Xeon).", "PBEsol+U relaxation (24 atoms, 48 k-points, spin-polarised, 6 steps): 14 s on 16 vCPUs (AMD EPYC).", "PBEsol+U single point with band energies, 4 runs (24 atoms, 84 k-points, spin-polarised): from 24 s (bands at 26 k-points) to 84 s (bands at 114 k-points) on 16 vCPUs (Intel Xeon), summing to 2.8 min.", "PBEsol+U DFPT Γ-point phonons, permittivity and Born charges with their ground state (24 atoms, 84 k-points, 180-point k-mesh for the density and further k-points of its own for the field's response, spin-polarised): 3.4 min on 32 vCPUs (AMD EPYC).", "Together these used 26 vCPU-hours."]}}